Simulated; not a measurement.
{"formula": "HfCr3Pt12", "space_group": "P4/mmm", "property": "magnetic ground state among collinear orders", "method": {"name": "r²SCAN", "program": "dft", "known_error": "On metals of V to Ni other than oxides and halides in our tests, it told rightly whether a magnet has a net moment or is an antiferromagnet in 82 of 96, made strong magnets' net moments 14% too large on average, and gave moments to 13 of 22 that have no magnetic order. Its competing phases and elements may have used any of our builds. Put on one zero, their energies agreed within 0.13 meV per atom in nine of ten, but about one magnetic run in fifty ended in another state."}, "notes": ["The moments are spins alone, and a site's is that within a sphere whose radius is about 0.4 of its atom's shortest bond.", "A label such as Cr1 counts that element's sites, in the structure's order.", "The values with spin–orbit coupling rest on a further run, with no atom moved and the spins started along c. All the others leave it out.", "The polarisation is averaged over about 0.1 eV.", "Moments that are too large can reverse the polarisation's sign, as they do in iron.", "r²SCAN puts the magnetic metals Cr, Fe and Co too low in energy beside many of their compounds, so one that has been made can seem unstable, most of all where that element is among its competing phases.", "In our tests r²SCAN made most magnetic metals' net moments too large, a few by over half. A weak moment can be several times too large, and even a large one may not be real."], "caution": "Some of these results are doubtful; see the notes after them.", "values": {"magnetic_order": "ferromagnetic", "kind_of_order_is_decided_in_this_method": false, "net_moment_μB_per_formula_unit": 9.07, "magnetisation_T": 0.44, "site_moments_μB": {"Cr1": 3.06, "Cr2": 3.2, "Pt1": -0.04, "Pt2": -0.06, "Pt3": -0.09, "Pt4": -0.03, "Pt5": -0.06}, "spin_polarisation_at_fermi_level_percent": 52, "with_spin_orbit": {"sizes_of_spin_moments_μB": {"Cr": {"from": 3.08, "to": 3.2}}, "net_spin_moment_μB_per_formula_unit": 9.15}, "without_it_on_the_same_k_points": {"sizes_of_spin_moments_μB": {"Cr": {"from": 3.07, "to": 3.22}}, "net_spin_moment_μB_per_formula_unit": 9.19}, "list_of_orders": [{"order": "spins opposed in none of the Cr1–Cr2 pairs at 3.82 Å, none of the Cr1–Cr1 pairs at 3.93 Å and all of the Cr2–Cr2 pairs at 8.05 Å", "energy_meV_per_magnetic_atom": -2.2}, {"order": "parallel spins", "energy_meV_per_magnetic_atom": 0}, {"order": "spins opposed in none of the Cr1–Cr2 pairs at 3.82 Å, 1/4 of the Cr1–Cr1 pairs at 3.93 Å and none of the Cr2–Cr2 pairs at 8.05 Å", "energy_meV_per_magnetic_atom": 7.2}, {"order": "spins opposed in all of the Cr1–Cr2 pairs at 3.82 Å, all of the Cr1–Cr1 pairs at 3.93 Å and all of the Cr2–Cr2 pairs at 8.05 Å", "energy_meV_per_magnetic_atom": 29}]}, "structure": {"cell": {"a": 3.929, "c": 15.703}, "sites": [["Hf", "1a", 0, 0, 0], ["Cr", "1b", 0, 0, 0.5], ["Cr", "2g", 0, 0, 0.2565], ["Pt", "1c", 0.5, 0.5, 0], ["Pt", "1d", 0.5, 0.5, 0.5], ["Pt", "2h", 0.5, 0.5, 0.253], ["Pt", "4i", 0, 0.5, 0.1286], ["Pt", "4i", 0, 0.5, 0.3775]], "relaxed_in": "r²SCAN", "starting_structure": "a guess, made by putting other elements into another crystal's structure, and relaxing or resizing it with learned potentials"}, "ground_state": {"method": "r²SCAN", "program": "dft", "energy_above_hull_meV_per_atom": 4}, "notes_on_the_results": {"notes": ["By their coarse meshes of k-points, the list's energies can be several meV off.", "The magnetic order is undecided, since the lowest states are too close to rank with confidence. One of them has opposed spins and no net moment, and the values are for another.", "This is the lowest state found from 15 collinear starts. The list's distances and energies, per Cr, are from rougher runs with fewer k-points, on the structure relaxed from parallel spins. With the full k-points, and relaxed only where that promised a gain, the best other state lies 2.3 meV per Cr higher. The list leaves out further states, from +14.9 up."]}}